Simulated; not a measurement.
{"reaction": "Hf(OMe)3(SMe) → Hf(OMe)3 + SMe", "what": "Loss of SMe from (methanethiolato)trimethoxohafnium as a radical, in the gas", "ligands": {"OMe": "methoxo", "SMe": "methanethiolato"}, "about": "Each species is calculated as one uncharged molecule in vacuum, in its lowest form found, whatever its form in a real solid, liquid or vapour. Molecules are chosen to fill series, and some have never been made.", "series": ["Loss of SMe from M(OMe)3(SMe) as a radical, in the gas", "Loss of X from Hf(OMe)3X as a radical, in the gas", "Loss of SMe from Hf(SMe)Z3 as a radical, in the gas"], "method": {"program": "The DFT code, in Gaussian basis sets, with all electrons and scalar relativity (X2C).", "structures": "Shapes, conformers and spins were searched with the learned potential OrbMol-v2. The lowest few of each spin were then relaxed in PBE0-D3(BJ), which also gave the harmonic vibrations. That used x2c-TZVPPall on C and H, and the energies' basis on other atoms.", "energies": "Single points on those structures, each with a search for lower electronic states, in x2c-TZVPPall (quadruple zeta from K on) with added diffuse functions, and with no counterpoise correction. Open shells are unrestricted, and so is a singlet where that lowers it. Each species has the spin that is lowest in ωB97M-V, which is the main method. ωB97M(2) is a double hybrid. Its second-order term can fail badly for a partly filled d shell, above all in the first row.", "CCSD(T)": "On restricted Hartree–Fock orbitals, in x2c-TZVPPall, plus MP2's change on going to x2c-QZVPPall with added diffuse functions. Hf to Hg instead have cc-pwCVTZ-PP and cc-pwCVQZ-PP, with core potentials. The valence is correlated, with any shells just under it, and the rest is frozen. It isn't extrapolated to a complete basis.", "thermal_terms": "An ideal gas at 1 bar, of rigid rotors with PBE0-D3(BJ)'s unscaled harmonic vibrations. The entropy of modes under about 100 cm⁻¹ is damped by Grimme's formula. Only one conformer counts, so entropies and free energies of floppy molecules are rough. All the methods share these terms, and the spin–orbit shift.", "charges_and_bond_orders": "Intrinsic charges and spin populations come from the DFT code's own form of intrinsic atomic orbitals, and bond orders are Wiberg–Mayer indices in similar orbitals.", "spin_orbit_coupling": "Its shift is that of self-consistent two-component PBE0, in a triple-zeta basis with spin–orbit core potentials on heavy atoms. A light degenerate radical has its first-order lowering instead, and a free F, Cl or Br atom has its hydride's shift plus that lowering (an atom's from the DFT code's built-in PBE atom)."}, "check_against_measurements": "This reaction counts as unchecked, as the check had too few cases like it. On 30 measured transition metals' bond enthalpies (nearly all to F, Cl or methyl, and none of them to Zr or Hf), ωB97M-V is off by a mean of 18 kJ/mol (4.8%), and passes the marks that were set beforehand.", "check_of_the_search": "Of 139 random reactions that were searched again, with 2.5 times the effort and other random starts, 0 of 263 species and 2 of 32 saddles came out over 4 kJ/mol lower. The largest fall in a barrier was 41 kJ/mol (13%). The reaction enthalpies moved by a mean of 0.1 kJ/mol (0.04%). That leaves out 1 whose repeat hadn't ended.", "products_less_reactants": {"enthalpy_at_298_K_kJ_per_mol": {"ωB97M-V": 369.1, "PBE0-D3(BJ)": 359.2, "r²SCAN-D4": 356.1, "ωB97M(2)": 368.7, "CCSD(T)": 368.5}, "agreement": "The 5 values agree on its sign. They span 13 kJ/mol, or 4% of ωB97M-V's.", "its_parts_kJ_per_mol": {"ωB97M-V electronic energy": 380.0, "spin–orbit shift": -1.9, "PBE0-D3(BJ) zero-point energy": -9.1, "heating to 298 K": 0.1}, "PBE0-D3(BJ)_entropy_at_298_K_J_per_mol_K": 166, "ωB97M-V_Gibbs_energy_at_1_bar_kJ_per_mol": {"298 K": 320, "500 K": 282, "700 K": 244}, "D3(BJ)_dispersion's_part_of_PBE0's_value_kJ_per_mol": 12.4}, "the_broken_bond_in_PBE0-D3(BJ)": {"ligand": "SMe", "distances_Å": {"Hf–S": 2.45}, "bond_order": 0.94, "relaxed_force_constant_N_per_m": 184, "ligand's_intrinsic_charge_e": -0.38, "ligand's_Bader_charge_e": -0.61, "electronic_energy_to_part_the_unrelaxed_fragments_kJ_per_mol": 388, "their_relaxation_afterwards_kJ_per_mol": {"the rest": -17, "the ligand": -2}}, "ceilings_on_the_rate": {"method": "A rough ceiling, as no path was searched: the equilibrium constant, times the rate at which the two products would rejoin if every collision of hard spheres 5 Å across did so, and at most kT/h. A barrier to rejoining, a change of spin or the need to line up makes the real rate lower, perhaps by powers of ten. It's the forward rate alone, in the high-pressure limit, so a small molecule at a reactor's pressure can be far slower, and a surface far faster. The rates aren't checked against measurements, and an error of 10 kJ/mol changes one 8-fold at 300 °C. The methods share their entropies, whose error can be tenfold too, and isn't in the spread.", "200 °C": {"log10_of_the_rate_per_s": {"ωB97M-V": -21.9, "PBE0-D3(BJ)": -20.8, "r²SCAN-D4": -20.5, "ωB97M(2)": -21.9, "CCSD(T)": -21.9}, "spread_across_methods_in_powers_of_ten": 1.4, "in_ωB97M-V": {"set_by": "the products' parting", "ΔH_kJ_per_mol": 368, "log10_of_the_prefactor_of_exp(−ΔH/RT)_per_s": 18.7}}, "300 °C": {"log10_of_the_rate_per_s": {"ωB97M-V": -14.7, "PBE0-D3(BJ)": -13.8, "r²SCAN-D4": -13.5, "ωB97M(2)": -14.7, "CCSD(T)": -14.7}, "spread_across_methods_in_powers_of_ten": 1.2, "in_ωB97M-V": {"set_by": "the products' parting", "ΔH_kJ_per_mol": 366, "log10_of_the_prefactor_of_exp(−ΔH/RT)_per_s": 18.7}}, "400 °C": {"log10_of_the_rate_per_s": {"ωB97M-V": -9.7, "PBE0-D3(BJ)": -8.9, "r²SCAN-D4": -8.7, "ωB97M(2)": -9.6, "CCSD(T)": -9.6}, "spread_across_methods_in_powers_of_ten": 1.0, "in_ωB97M-V": {"set_by": "the products' parting", "ΔH_kJ_per_mol": 365, "log10_of_the_prefactor_of_exp(−ΔH/RT)_per_s": 18.7}}}, "species": [{"species": "Hf(OMe)3(SMe)", "name": "(methanethiolato)trimethoxohafnium", "formula": "C4H12HfO3S", "spin": "singlet", "starts_relaxed": {"by the learned potential": 32, "by DFT, until clearly higher": 1}, "in_PBE0-D3(BJ)": {"bonds_to_the_centre": [{"ligand": "OMe", "count": 3, "distances_Å": {"Hf–O": 1.906}, "bond_order": 1.0, "relaxed_force_constant_N_per_m": 414, "ligand's_intrinsic_charge_e": -0.37}, {"ligand": "SMe", "count": 1, "distances_Å": {"Hf–S": 2.45}, "bond_order": 0.94, "relaxed_force_constant_N_per_m": 184, "ligand's_intrinsic_charge_e": -0.38}], "angles_degrees": {"O–Hf–O": [109, 113], "O–Hf–S": [106, 108]}, "centre's_charge_e": {"intrinsic": 1.45, "Bader": 2.57}, "dipole_moment_D": 2.86, "highest_filled_level_eV": -6.34, "orbital_gap_eV": 5.91, "zero_point_energy_kJ_per_mol": 427.1, "entropy_at_298_K_J_per_mol_K": 561, "strongest_harmonic_infrared_bands_[cm⁻¹,km/mol]": [[493, 92], [1224, 1310], [1268, 206], [3011, 346], [3079, 169]], "atoms_Å": "Hf 0.000 0.000 0.000; C 3.173 -0.865 -0.121; O 1.848 -0.463 -0.049; H 3.275 -1.761 -0.742; H 3.558 -1.097 0.877; H 3.794 -0.075 -0.554; C -0.529 2.645 -1.887; O -0.286 1.553 -1.069; H 0.390 3.215 -2.055; H -1.267 3.311 -1.429; H -0.916 2.325 -2.859; C -1.891 -2.497 -0.986; O -1.130 -1.448 -0.490; H -1.254 -3.344 -1.258; H -2.607 -2.834 -0.231; H -2.450 -2.185 -1.874; C 0.574 1.935 2.569; S -0.588 0.547 2.315; H 0.347 2.766 1.901; H 1.607 1.621 2.424; H 0.458 2.275 3.597"}}, {"species": "Hf(OMe)3", "name": "trimethoxohafnium", "formula": "C3H9HfO3", "spin": "doublet", "⟨S²⟩_in_ωB97M-V": 0.751, "starts_relaxed": {"by the learned potential": 32, "by DFT, until clearly higher": 1}, "in_PBE0-D3(BJ)": {"bonds_to_the_centre": [{"ligand": "OMe", "count": 3, "distances_Å": {"Hf–O": 1.909}, "bond_order": 1.01, "relaxed_force_constant_N_per_m": 411, "ligand's_intrinsic_charge_e": -0.38}], "angles_degrees": {"O–Hf–O": [120]}, "centre's_charge_e": {"intrinsic": 1.15, "Bader": 2.07}, "centre's_intrinsic_spin_population": 1.04, "dipole_moment_D": 0.01, "highest_filled_level_eV": -4.47, "orbital_gap_eV": 3.16, "zero_point_energy_kJ_per_mol": 324.6, "entropy_at_298_K_J_per_mol_K": 483, "strongest_harmonic_infrared_bands_[cm⁻¹,km/mol]": [[174, 31], [493, 152], [1222, 1393], [3010, 346], [3079, 203]], "atoms_Å": "Hf 0.000 0.000 0.000; C -3.050 -1.047 0.682; O -1.767 -0.606 0.394; H -3.733 -0.807 -0.138; H -3.430 -0.573 1.593; H -3.061 -2.131 0.830; C 1.439 -0.848 -2.841; O 0.834 -0.495 -1.644; H 0.697 -1.205 -3.563; H 2.171 -1.646 -2.682; H 1.959 0.009 -3.280; C 1.607 1.897 2.164; O 0.934 1.097 1.252; H 0.916 2.586 2.661; H 2.382 2.488 1.666; H 2.087 1.282 2.932"}}, {"species": "SMe", "name": "methanethiyl radical", "formula": "CH3S", "smiles": "C[S]", "spin": "doublet", "⟨S²⟩_in_ωB97M-V": 0.753}], "run_times": ["search over shapes, conformers and spins, with the learned potential OrbMol-v2, 3 runs (5 to 21 atoms): 11 to 125 s each on 4 vCPUs (AMD EPYC, Intel Xeon).", "PBE0-D3(BJ) relaxations and vibrations, in the DFT code, 2 runs (16 to 21 atoms): 288 to 465 s each on 8 vCPUs (AMD EPYC).", "single points in four functionals, with PBE0's charges and bond orders, in the DFT code, 2 runs (16 to 21 atoms): 140 to 203 s each on 8 vCPUs (AMD EPYC).", "PBE0-D3(BJ) relaxations and vibrations, in the DFT code (5 atoms): 32 s on 4 vCPUs (AMD EPYC).", "single points in four functionals, with PBE0's charges and bond orders, in the DFT code (5 atoms): 24 s on 4 vCPUs (AMD EPYC).", "PBE0 single points without and with spin–orbit coupling, in the DFT code, 2 runs (16 to 21 atoms): 29 to 48 s each on 8 vCPUs (AMD EPYC).", "CCSD(T) in a triple-zeta basis, and MP2 in a quadruple-zeta one, in the DFT code (21 atoms): 31 s on one H200.", "CCSD(T) in a triple-zeta basis, and MP2 in a quadruple-zeta one, in the DFT code, in which at least one calculation stopped for want of memory (16 atoms): 110 s on 16 vCPUs (AMD EPYC).", "CCSD(T) in a triple-zeta basis, and MP2 in a quadruple-zeta one, in the DFT code (16 atoms): 1,003 s on 32 vCPUs (AMD EPYC).", "PBE0 single points without and with spin–orbit coupling, in the DFT code (5 atoms): 11 s on 4 vCPUs (AMD EPYC).", "CCSD(T) in a triple-zeta basis, and MP2 in a quadruple-zeta one, in the DFT code (5 atoms): 15 s on 4 vCPUs (AMD EPYC).", "PBE0-D3(BJ) single points of the two unrelaxed fragments, in the DFT code (16 atoms): 22 s on 8 vCPUs (AMD EPYC)."]}